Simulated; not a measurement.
{"formula": "SrGaO(BO3)", "space_group": "Pbam", "property": "second-order optical susceptibility", "method": {"name": "the symmetry of the structure as r²SCAN relaxed it, within 0.03 Å", "program": "dft", "known_error": "It is exact for that structure, but the relaxation can lose a weak distortion, and can't find one that the starting structure's symmetry forbids."}, "notes": ["The remaining notes are on the crystal's structure and ground state.", "The gap in r²SCAN is typically 20 to 30% too narrow, by our tests."], "caution": "The crystal's structure or ground state is in some doubt; see the notes after the results.", "structure": {"cell": {"a": 9.036, "b": 15.44, "c": 5.912}, "sites": [["Sr", "4g", 0.0726, 0.121, 0], ["Sr", "4h", 0.2138, 0.9796, 0.5], ["Ga", "8i", 0.0379, 0.6536, 0.2493], ["B", "4g", 0.2063, 0.425, 0], ["B", "4h", 0.0178, 0.1873, 0.5], ["O", "4g", 0.1547, 0.6454, 0], ["O", "4g", 0.1614, 0.9674, 0], ["O", "4h", 0.0294, 0.0993, 0.5], ["O", "4h", 0.1229, 0.6078, 0.5], ["O", "8i", 0.0105, 0.2309, 0.2956], ["O", "8i", 0.1406, 0.4034, 0.2037]], "relaxed_in": "r²SCAN", "starting_structure": "a calculated one from the Materials Project"}, "values": {"powder_d_pm_per_V": 0.0, "largest_d_with_pump_and_harmonic_polarised_alike_pm_per_V": 0.0}, "ground_state": {"method": "r²SCAN", "program": "dft", "energy_above_hull_meV_per_atom": 5, "magnetic_order": "none"}, "notes_on_the_results": {"notes": ["It is zero, since the crystal has an inversion centre.", "The remaining notes are on the crystal's structure and ground state.", "The crystal's relaxation began in space group P2_12_12 with 56 atoms in the primitive cell, and ended within 0.03 Å of the higher symmetry of space group Pbam.", "The crystal lies 5 meV per atom above another structure of this formula, a measured one (COD 1511162) in space group Pccn."]}}